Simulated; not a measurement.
{"formula": "CoPt2S4", "space_group": "Imma", "property": "vacancy", "of": {"defect": "Pt vacancy", "site": ["Pt", "4e", 0, 0.25, 0.6293], "charge": 0}, "method": {"name": "r²SCAN supercell, relaxed in a fixed cell", "program": "dft", "known_error": "In 25 pure metals the vacancy's energy was 0.3 eV from the measured one on average and up to 1.1 eV off; no alloy or metallic compound was checked, and of magnetic compounds only two oxides, whose O vacancies were 0.3 and 0.9 eV too high."}, "notes": ["It is in a supercell of 56 atoms that repeats every 9.8 Å.", "In the compound the chemical potential of Pt is at most its element's, and wherever it is lower, the vacancy costs less by as much.", "An element's sites are numbered in the order in which the structure lists them.", "The values leave out spin–orbit coupling."], "structure": {"cell": {"a": 6.791, "b": 7.005, "c": 9.779}, "sites": [["Co", "4c", 0.25, 0.25, 0.25], ["Pt", "4a", 0, 0, 0], ["Pt", "4e", 0, 0.25, 0.6293], ["S", "8h", 0, 0.0317, 0.2441], ["S", "8i", 0.2353, 0.25, 0.019]], "relaxed_in": "r²SCAN", "starting_structure": "a guess, made by putting other elements into another crystal's structure, and relaxing or resizing it with learned potentials"}, "values": {"formation_energy_with_its_atom_put_in_its_element_eV": 0.61, "the_same_with_no_atom_moved_eV": 0.67, "element_as": "fcc Pt (space group Fm-3m)", "change_of_net_moment_muB": 0.0}, "ground_state": {"method": "r²SCAN", "program": "dft", "energy_above_hull_meV_per_atom": 98, "magnetic_order": "none"}, "notes_on_the_results": {"notes": ["Of the sites that DFT relaxed, the cheapest is Pt2.", "Relaxing moves the nearest atoms: 4 S by 0.03 Å outwards on average.", "A learned potential (PET-OMat) gave DFT its first guess, and found no other low minimum by pushing the atoms around this vacancy. A further site was relaxed only with that potential, which puts Pt1 higher, though it can misrank them."]}, "run_times": {"this_property": ["The learned potential PET-OMat, relaxations of a supercell with a vacancy (55 atoms, 2 defect positions): 66 s on 16 vCPUs (Intel Xeon).", "r²SCAN relaxation in a fixed cell, 2 runs (3×3×3 k-mesh, 5 steps): 25 s (56 atoms) and 64 s (55 atoms) on 16 vCPUs.", "r²SCAN single point, 5 runs: from 12 s (14 atoms, 576 k-points) to 3.3 min (55 atoms, 144 k-points) on 16 vCPUs, summing to 5.1 min.", "r²SCAN single point (14 atoms, 108 k-points): 15 s on 4 vCPUs (Intel Xeon).", "Together these used 2.1 vCPU-hours.", "Its runs, timed or not, include those on the perfect crystal, but not any shared ones behind its element's energy."]}}